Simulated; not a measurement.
{"formula": "Ca2Mg5Si8O22(OH)2", "space_group": "C2/m", "property": "the electronic and static permittivities, Born charges and optical vibrations at Γ", "method": {"name": "the dielectric response, starting from the crystal as relaxed in r²SCANh", "program": "our DFT code", "run_in": "r²SCANh", "as_run": ["Our DFT code calculated the response to a field and the vibrations at Γ by perturbation theory in r²SCANh, for the relaxed crystal. The force constants come from a coarser k-mesh than usual, and are corrected by the change that r²SCAN shows between the two."], "by_quantity": ["birefringence: r²SCANh, of the electrons alone, at long wavelengths; in size", "refractive index: r²SCANh, of the electrons alone, at long wavelengths"], "in_general": "Perturbation theory gives the electronic permittivity and, except in most magnets, the Born charges. Where it can't take the ground state's functional, another stands in. Harmonic vibrations give the ions' part. Against measurements, r²SCAN's electronic permittivity was typically 5% off (HSE06's 2%), at worst 31% high or 66% low, and the top frequency 3%. Across 120 crystals, r²SCAN's static permittivity was typically 4% off below 20, and 21% above. Our DFT code gives the electrons' response and force constants. A repeat uses VASP. Our own scripts take slopes where runs give only forces or Berry phases, impose symmetry and sum rules, find the modes, and apply Gonze and Lee's formulas."}, "notes": ["Our DFT code calculated the response to a field and the vibrations at Γ by perturbation theory in r²SCANh, for the relaxed crystal. The force constants come from a coarser k-mesh than usual, and are corrected by the change that r²SCAN shows between the two."], "structure": {"cell": {"a": 9.83, "b": 17.996, "c": 5.268, "beta": 104.7}, "sites": [["Ca", "4g", 0, 0.2778, 0], ["Mg", "2c", 0, 0, 0.5], ["Mg", "4g", 0, 0.0877, 0], ["Mg", "4h", 0, 0.1763, 0.5], ["H", "4i", 0.2108, 0, 0.2662], ["Si", "8j", 0.212, 0.3285, 0.6961], ["Si", "8j", 0.2203, 0.4158, 0.2038], ["O", "4i", 0.1102, 0, 0.2156], ["O", "4i", 0.3365, 0, 0.7906], ["O", "8j", 0.1115, 0.0861, 0.7175], ["O", "8j", 0.1185, 0.1714, 0.2241], ["O", "8j", 0.1346, 0.2517, 0.7079], ["O", "8j", 0.1542, 0.3653, 0.4006], ["O", "8j", 0.1568, 0.3814, 0.9111]], "relaxed_in": "r²SCANh", "starting_structure": "a measured one from the Crystallography Open Database"}, "values": {"electronic_permittivity": 2.57, "static_permittivity": 6.4, "refractive_index": 1.604, "birefringence": 0.028, "lowest_optical_vibration_at_Γ_in_cm⁻¹": 84, "highest_vibration_at_Γ_without_the_longitudinal_shift_in_cm⁻¹": 3882, "highest_vibration_at_Γ_with_the_longitudinal_shift_in_cm⁻¹": 3882}, "notes_on_the_results": {"notes": ["Electronic permittivity ε∞, with the ions held: 2.57 along b, and from 2.53 to 2.62 in the plane of a and c, with a mean of 2.57. Well below the gap and above the vibrations, the mean gives a refractive index of 1.604, and the birefringence is 0.028.", "Born charges in e, as means over directions, with their range over an element's sites: Ca +2.38, Mg +2.03 to +2.09, H +0.38, Si +3.13 to +3.26, O −1.78 to −1.37.", "Static permittivity, with the ions free and the cell held: 6.19 along b, and from 5.92 to 7.16 in the plane of a and c, with a mean of 6.42. Of the 3.85 that the ions add to the mean, 0.65 comes from the vibration at 457 cm⁻¹ (kinetic energy 66% O, 22% Si and 10% Mg), 0.48 from that at 139 cm⁻¹ (69% Ca and 23% O) and 0.44 from that at 463 cm⁻¹ (64% O, 24% Si and 11% Mg). The polar vibrations' mean frequency, weighted by what each adds and taken over inverse squares, is 271 cm⁻¹.", "Optical vibrations at Γ, without the longitudinal shift, run from 84 to 3882 cm⁻¹, and number 120. The lowest one's kinetic energy is 45% O, 27% Si and 25% Ca, and the highest one's 94% H. With the field that a long polar wave brings, the highest frequency in any direction is 3882 cm⁻¹."]}, "run_times": {"this_calculation": ["Our DFT code, r²SCANh DFPT Γ-point phonons with their ground state (41 atoms, 12 k-points): 51 min on 32 vCPUs (AMD EPYC).", "Our DFT code, r²SCAN DFPT Γ-point phonons with their ground state, 2 runs (41 atoms): 43 s (12 k-points) and 61 s (24 k-points) on 16 vCPUs (AMD EPYC).", "Our DFT code, r²SCANh single point (41 atoms, 9 k-points): 28 s on 16 vCPUs (Intel Xeon).", "Our DFT code, r²SCANh DFPT permittivity and Born charges with their ground state (41 atoms, 9 k-points): 9.6 min on 16 vCPUs (Intel Xeon).", "Together these used 31 vCPU-hours."]}}